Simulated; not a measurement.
{"formula": "K4PdP2S8", "space_group": "P-1", "property": "Seebeck coefficient against doping and temperature", "of": {"carriers": "electrons"}, "method": {"name": "Boltzmann equation at a constant relaxation time, on r²SCAN's bands with spin–orbit coupling and without rVV10", "program": "The DFT code and BoltzTraP2 26.3.1", "known_error": "In our only tests with gaps over 1 eV in r²SCAN, on three oxides and TiCoSb, whose gaps reach 2.2 eV, it fell short of all 14 measured coefficients, typically by a third. Our checks add no k-points between the lines that a note describes, so a value can occasionally be off by several times what they show, above all where many bands cross near an edge, as in a supercell."}, "notes": ["Each mass is that of one parabolic band with as many electrons and the same conductivity or Seebeck coefficient.", "The values without an axis are for grains of all orientations side by side. In so low a symmetry the axes are the conductivity's principal ones, which are found anew at each doping and temperature.", "While one sign of carrier conducts, the coefficient depends on how the relaxation time changes with energy, and not on its length. The second set of values has scattering in proportion to the density of states, which in doped crystals missed measurements by more, nearly always falling short, and sometimes had the wrong sign.", "The highest power factor is sought among the dopings of 10¹⁷ to 10²¹ per cm³ that give the coefficient the carriers' own sign, and leave the Fermi level within 0.5 eV of the gap.", "Doping only moves the Fermi level in the static crystal's bands, which is crude at 10²¹ per cm³. Phonon drag and polarons are left out, and whether the crystal can be so doped or so heated isn't calculated.", "The remaining notes are on the crystal's structure and ground state.", "The gap in r²SCAN+rVV10 is typically 20 to 30% too narrow, by our tests."], "structure": {"cell": {"a": 6.335, "b": 6.812, "c": 8.939, "alpha": 88.46, "beta": 81.84, "gamma": 84.4}, "sites": [["K", "2i", 0.2486, 0.7848, 0.5289], ["K", "2i", 0.2962, 0.3341, 0.1409], ["Pd", "1a", 0, 0, 0], ["P", "2i", 0.1728, 0.2719, 0.7371], ["S", "2i", 0.1369, 0.8074, 0.1923], ["S", "2i", 0.2177, 0.533, 0.8214], ["S", "2i", 0.2446, 0.2629, 0.5098], ["S", "2i", 0.3289, 0.041, 0.8492]], "relaxed_in": "r²SCAN+rVV10", "starting_structure": "a calculated one from the Materials Project"}, "values": {"net_doping_per_cm3": [1e+18, 1e+19, 1e+20, 1e+21], "seebeck_coefficient_microvolt_per_K": {"300 K": [-648, -449, -252, -64], "600 K": [-697, -498, -299, -95], "900 K": [-714, -516, -317, -107]}, "seebeck_coefficient_with_scattering_by_density_of_states_microvolt_per_K": {"300 K": [-609, -411, -217, -41], "600 K": [-672, -474, -276, -75], "900 K": [-698, -500, -300, -94]}, "seebeck_coefficient_by_axis_microvolt_per_K": {"best conducting": {"300 K": [-647, -448, -252, -61], "600 K": [-693, -494, -295, -87], "900 K": [-709, -511, -311, -100]}, "second": {"300 K": [-650, -452, -255, -70], "600 K": [-707, -508, -310, -114], "900 K": [-728, -529, -330, -126]}, "third": {"300 K": [-649, -451, -255, -72], "600 K": [-706, -508, -308, -99], "900 K": [-718, -520, -320, -106]}}, "conductivity_over_relaxation_time_1e18_per_ohm_m_s": {"300 K": [0.0094, 0.093, 0.91, 6.6], "600 K": [0.0063, 0.063, 0.61, 4.6], "900 K": [0.0044, 0.044, 0.43, 3.4]}, "conductivity_over_relaxation_time_by_axis_1e18_per_ohm_m_s": {"best conducting": {"300 K": [0.02, 0.2, 1.9, 14], "600 K": [0.013, 0.13, 1.3, 9.5], "900 K": [0.0091, 0.091, 0.89, 6.7]}, "second": {"300 K": [0.0063, 0.063, 0.62, 4.6], "600 K": [0.0044, 0.044, 0.43, 3.5], "900 K": [0.0033, 0.033, 0.32, 2.7]}, "third": {"300 K": [0.0017, 0.017, 0.17, 1.2], "600 K": [0.0012, 0.012, 0.12, 0.91], "900 K": [0.0009, 0.009, 0.088, 0.68]}}, "undoped_seebeck_coefficient_microvolt_per_K": {"900 K": -294}, "undoped_seebeck_coefficient_with_scattering_by_density_of_states_microvolt_per_K": {"900 K": -561}, "undoped_seebeck_coefficient_by_axis_microvolt_per_K": {"best conducting": {"900 K": -804}, "second": {"900 K": -117}, "third": {"900 K": 699}}, "undoped_conductivity_over_relaxation_time_1e18_per_ohm_m_s": {"900 K": 4.7e-05}, "undoped_conductivity_over_relaxation_time_by_axis_1e18_per_ohm_m_s": {"best conducting": {"900 K": 7.1e-05}, "second": {"900 K": 4e-05}, "third": {"900 K": 2.9e-05}}, "undoped_carriers_of_each_sign_per_cm3": {"900 K": 6800000000000000.0}, "fermi_level_above_the_conduction_band_bottom_eV": {"300 K": [-0.14, -0.08, -0.01, 0.08], "600 K": [-0.33, -0.21, -0.09, 0.06], "900 K": [-0.54, -0.36, -0.18, 0.03]}, "conductivity_mass_in_electron_masses": {"300 K": [3.0, 3.0, 3.1, 4.2], "600 K": [4.5, 4.5, 4.6, 6.1], "900 K": [6.3, 6.4, 6.5, 8.4]}, "seebeck_mass_in_electron_masses": {"300 K": [3.3, 3.3, 3.2, 2.2], "600 K": [2.4, 2.4, 2.4, 1.7], "900 K": [1.8, 1.8, 1.8, 1.3]}, "highest_power_factor_over_relaxation_time_1e10_W_per_m_K2_s": {"300 K": 6.7, "600 K": 7.2, "900 K": 6.0}, "doping_at_that_power_factor_per_cm3": {"300 K": 2e+20, "600 K": 3e+20, "900 K": 4e+20}, "seebeck_coefficient_at_that_power_factor_microvolt_per_K": {"300 K": -182, "600 K": -196, "900 K": -201}, "gap_of_these_bands_eV": 1.91}, "ground_state": {"method": "r²SCAN+rVV10", "program": "dft", "energy_above_hull_meV_per_atom": 0, "magnetic_order": "none"}, "notes_on_the_results": {"notes": ["The bands have a gap of 1.91 eV, against a gap of 1.91 eV without spin–orbit coupling.", "Within 0.3 eV of their bottom, the conduction bands have minima at the zone-boundary point k = (0.5, 0, 0) (one valley). Here k is in the reciprocal axes of the conventional cell. Valleys with a barrier of under 15 meV between them count as one. Where two bands cross, the interpolation can make the crossing look like a valley.", "The sums count the calculated bands' states within 1.2 eV of the band edges, with BoltzTraP2's limit on the Fermi function's argument (fd._FD_XMAX) set to 60. For the second set, our script finds the mean squared velocity at each energy in bins of 0.005 meV, on up to eight randomly shifted k-meshes.", "BoltzTraP2 interpolated the bands from 628 k-points that symmetry leaves distinct, and misses further points near the edges by about 1 meV. The crystal's lattice planes lie up to 8.8 Å apart, so each k-point near a band edge was put on a line of 12 across the zone, at right angles to those planes. As a check, the sums were repeated with lines of half as many, and with a Fourier series that is smoother from one line to the next, each time with other random shifts. That changes the given tables of Seebeck coefficients and conductivities by 1% or less, with a coefficient's size taken as at least 86 μV/K and at most 500.", "The undoped values hang on the gap, and the coefficient above all on the assumption that electrons and holes have the same relaxation time. At 900 K they hold only for a perfect crystal, since a real one's defects can outnumber so few carriers. At 300 and 600 K so few carriers cross the gap that they aren't given."]}, "run_times": {"this_property": ["r²SCAN single point (15 atoms, 24 k-points): 14 s on 4 vCPUs (AMD EPYC).", "r²SCAN single point (15 atoms, 108 k-points): 12 s on 16 vCPUs (AMD EPYC).", "r²SCAN single point with band energies (15 atoms, 24 k-points, bands at 106 k-points): 13 s on 16 vCPUs (AMD EPYC).", "r²SCAN single point with band energies (15 atoms, 24 k-points, bands at 16 k-points): 19 s on 4 vCPUs (AMD EPYC).", "r²SCAN+SOC single point with band energies, 2 runs (15 atoms, 24 k-points): 25 s (bands at 56 k-points) and 58 s (bands at 153 k-points) on 16 vCPUs (AMD EPYC).", "r²SCAN+SOC single point with band energies, 2 runs (15 atoms, 24 k-points): 1.7 min (bands at 229 k-points) and 1.7 min (bands at 228 k-points) on 16 vCPUs (Intel Xeon).", "BoltzTraP2, band interpolation and Boltzmann transport, 3 runs (15 atoms, 9 bands): from 9 s (316 irreducible k-points) to 13 s (628 irreducible k-points) on 4 vCPUs (AMD EPYC), summing to 33 s.", "BoltzTraP2, band interpolation and search for valleys (15 atoms, 9 bands, 177 irreducible k-points): 2 s on 4 vCPUs (Intel Xeon).", "Together these used 88 vCPU-minutes."]}}